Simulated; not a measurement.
{"formula": "Ba2Pd4In3Sn", "space_group": "P-4m2", "property": "orbital make-up of the electronic states", "method": {"name": "r²SCAN, with Löwdin's projections of the states", "program": "our DFT code", "known_error": "In our tests on 61 crystals, our DFT code and VASP agreed within 0.05 eV on a centre and 1 point on a share nine times in ten, but another choice of orbitals often changes a share by 10 to 60% of itself, and typically moves a centre by 0.1 eV, or by 0.3 for an early metal's d and 0.7 for a metal's p."}, "notes": ["Our DFT code projects the states on free atoms' orbitals, made orthogonal by Löwdin's method, and our own script averages over energy, so counts and shares are approximate.", "A shell's centre is the mean energy of the middle 80% of its filled states, over all its element's atoms, and its marks are the means around their 10% and 90% points. Its count includes its share of the bonds, so a formally empty shell has one too.", "Energies are from the Fermi level, and states are counted down to −12 eV, or −17 for Ba 5p, In 5s, In 5p, Sn 5s and Sn 5p. A shell may have gaps between its marks, so its centre is a mean and needn't be a level. Weight in a distant band can pull a mark far out, and the centre too.", "Densities of states are of both spins, and are converged to about 5%, except beside narrow peaks and in dips. Those at the Fermi level are averaged over about 0.1 eV, so beside a steep edge they take in its tail.", "The rest of the states lies in shells that aren't named, such as most elements' outer s, or in no orbital, as between the atoms. Most metals' empty p shells aren't projected on, so their neighbours' counts and shares take in part of that weight.", "The empty d shell of Ba is projected on for the shares, and not for the counts.", "The d shell of Ba is wide enough to take in part of the neighbours' states, so its weight at the Fermi level can be too high.", "These states are calculated without spin–orbit coupling, which would split Ba 5p, In 5p and Sn 5p."], "structure": {"cell": {"a": 4.826, "c": 10.595}, "sites": [["Ba", "2g", 0, 0.5, 0.239], ["Pd", "1a", 0, 0, 0], ["Pd", "1b", 0.5, 0.5, 0], ["Pd", "2g", 0, 0.5, 0.6235], ["In", "1c", 0.5, 0.5, 0.5], ["In", "2g", 0, 0.5, 0.8822], ["Sn", "1d", 0, 0, 0.5]], "relaxed_in": "r²SCAN", "starting_structure": "a calculated one from the Alexandria database"}, "values": {"filled_shells": {"Ba 5p": {"electrons_per_atom": 6.0, "centre_eV": -13.58, "lower_mark_eV": -13.7, "upper_mark_eV": -13.0}, "Pd 4d": {"electrons_per_atom": 9.4, "centre_eV": -2.92, "lower_mark_eV": -3.9, "upper_mark_eV": -2.0}, "In 5s": {"electrons_per_atom": 1.4, "centre_eV": -5.47, "lower_mark_eV": -7.0, "upper_mark_eV": -1.3}, "In 5p": {"electrons_per_atom": 2.1, "centre_eV": -2.32, "lower_mark_eV": -6.1, "upper_mark_eV": -0.3}, "Sn 5s": {"electrons_per_atom": 1.5, "centre_eV": -7.23, "lower_mark_eV": -8.6, "upper_mark_eV": -2.2}, "Sn 5p": {"electrons_per_atom": 2.9, "centre_eV": -2.48, "lower_mark_eV": -5.5, "upper_mark_eV": -0.3}}, "states_at_the_fermi_level_per_eV_per_atom": 0.51, "mean_states_per_eV_per_atom_in_ranges_from_the_fermi_level": {"−1.5 to 0 eV": 0.47, "−0.3 to 0 eV": 0.54, "0 to 0.3 eV": 0.45, "0 to 1.5 eV": 0.5}, "shares_at_the_fermi_level_percent": {"In 5p": 36, "Ba 5d": 20, "Pd 4d": 16, "Sn 5p": 13, "In 5s": 5, "Sn 5s": 1, "the rest": 9}, "states_at_the_fermi_level_per_eV_per_atom_of_its_element": {"Ba 5d": 0.52, "Pd 4d": 0.2, "In 5s": 0.085, "In 5p": 0.61, "Sn 5s": 0.039, "Sn 5p": 0.68}}, "ground_state": {"method": "r²SCAN", "program": "our DFT code", "energy_above_hull_meV_per_atom": 23, "magnetic_order": "none"}, "notes_on_the_results": {"notes": ["Within 1.5 eV of the Fermi level the density of states, per eV and atom and averaged over about 0.1 eV, is highest (0.59) at +0.75 eV. Within 1.5 eV of the Fermi level it is lowest (0.30) at the lower end of that range."]}, "run_times": {"this_property": ["Our DFT code, r²SCAN single point with density of states, 2 runs (10 atoms, 256 k-points, 1,372-point k-mesh for the density of states): 39 to 40 s each on 16 vCPUs (AMD EPYC).", "Of these, the runs added for the analysis of the shells (methods run: r²SCAN) used 11 vCPU-minutes.", "Of these, the runs added for the analysis of the Fermi level (methods run: r²SCAN) used 10 vCPU-minutes.", "A calculation may also rest on runs that weren't added for it."]}}